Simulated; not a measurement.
{"formula": "AgAlSe2", "space_group": "I-42d", "property": "the gap and the moments in a hybrid functional", "method": {"name": "a hybrid functional, starting from the crystal as relaxed in r²SCAN", "program": "dft", "settings": {"hybrid": "r2SCANh"}, "run_in": "r²SCANh", "as_run": ["The DFT code calculated the crystal as relaxed in r²SCAN, with no atom moved, in r²SCANh, which has 10% exact exchange at every range, with the rest of exchange and correlation from r²SCAN."], "in_general": "Bands and any moments are made self-consistent in the hybrid from the ground state's magnetic order, with atoms held and without spin–orbit coupling. The less a crystal screens, the more exact exchange it needs. In our tests against 125 nonmagnetic solids' measured gaps, HSE06 was mostly nearer where PBE0 gave under 5 eV, which averaged 0.5 too wide. PBE0 was nearer above. Beyond 6.5 eV both fell short. The DFT code gives the levels and the moments, and our own scripts find the band edges among them."}, "notes": ["The DFT code calculated the crystal as relaxed in r²SCAN, with no atom moved, in r²SCANh, which has 10% exact exchange at every range, with the rest of exchange and correlation from r²SCAN."], "values": {"band_gap_by_r²SCANh_in_eV": 2.38}, "structure": {"cell": {"a": 6, "c": 10.939}, "sites": [["Ag", "4a", 0, 0, 0], ["Al", "4b", 0, 0, 0.5], ["Se", "8d", 0.2876, 0.25, 0.125]], "relaxed_in": "r²SCAN", "starting_structure": "a measured one from the Crystallography Open Database"}, "notes_on_the_results": {"notes": ["Band gap (r²SCANh): 2.38 eV, direct, at Γ. r²SCAN's own gap is 1.79 eV, and direct."]}, "run_times": {"this_calculation": ["r²SCANh single point with band energies (8 atoms, 75 k-points, bands at 4 k-points): 40 s on 16 vCPUs (AMD EPYC)."]}}